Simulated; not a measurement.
{"formula": "PtSn4", "space_group": "Ccce", "property": "electric field gradients and quadrupole couplings", "method": {"name": "r²SCAN", "program": "dft", "known_error": "In our tests on 74 crystals, 83 quadrupole couplings of various elements lay typically 10% from the measured ones, and within 25% four times in five, though small ones can be far off."}, "notes": ["The gradients are for atoms at rest. Vzz is the tensor's principal value of largest size.", "Spin–orbit coupling is left out, which can move the gradients at and beside Pt and Sn. In our tests it moved some heavy elements' by next to nothing, and Bi's in Bi₂Se₃ by over half.", "The remaining notes are on the crystal's structure and ground state.", "r²SCAN puts grey tin, the reference for Sn, about 0.1 eV per atom too far below white tin, the metal (against the real difference in Mehl et al., arXiv:2010.07168). So a metal's formation energy can be about 0.1 eV too high for each Sn atom, as our fit to measured intermetallics also finds, with a wide scatter. That changes its energy above the hull only where elemental Sn is a competing phase."], "structure": {"origin_choice": 2, "cell": {"a": 6.465, "b": 11.516, "c": 6.433}, "sites": [["Pt", "4a", 0, 0.25, 0.25], ["Sn", "16i", 0.1679, 0.1241, 0.5848]], "relaxed_in": "r²SCAN", "starting_structure": "a measured one from the Crystallography Open Database"}, "values": {"sites": {"Pt": {"Vzz_1e21_V_per_m2": null}, "Sn": {"Vzz_1e21_V_per_m2": 2.82, "asymmetry": 0.71, "Vzz_axis": "at 50° to its shortest bond (to Pt)"}}}, "ground_state": {"method": "r²SCAN", "program": "dft", "energy_above_hull_meV_per_atom": 43, "magnetic_order": "none"}, "notes_on_the_results": {"notes": ["In 10²¹ V/m², Vzz comes out as +5.58 (asymmetry 0.27) at Pt. That isn't given as a value, since it's what is left of large parts that cancel, on which our codes have disagreed.", "By Löwdin's projections, Sn's p orbital along the axis of Vzz holds 0.79 electrons, and the two across it 0.83 each on average. These counts move charge from anions to cations, so they compare only between sites with like neighbours, and to about 0.03 electron. So small an imbalance says little about the gradient."]}, "run_times": {"this_property": ["r²SCAN single point with electric field gradients, 2 runs (10 atoms): 9 s (800 k-points) and 29 s (1,800 k-points) on 16 vCPUs.", "r²SCAN single point (10 atoms, 448 k-points): 46 s on 4 vCPUs (Intel Xeon).", "Together these used 13 vCPU-minutes."]}}